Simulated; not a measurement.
{"formula": "Co2NiInC", "space_group": "P4/mmm", "property": "orbital make-up of the electronic states", "method": {"name": "r²SCAN, with Löwdin's projections of the states", "program": "our DFT code", "known_error": "In our tests on 61 crystals, our DFT code and VASP agreed within 0.05 eV on a centre and 1 point on a share nine times in ten, but another choice of orbitals often changes a share by 10 to 60% of itself, and typically moves a centre by 0.1 eV, or by 0.3 for an early metal's d and 0.7 for a metal's p."}, "notes": ["Our DFT code projects the states on free atoms' orbitals, made orthogonal by Löwdin's method, and our own script averages over energy, so counts and shares are approximate.", "A shell's centre is the mean energy of the middle 80% of its filled states, over all its element's atoms, and its marks are the means around their 10% and 90% points. Its count includes its share of the bonds, so a formally empty shell has one too.", "Energies are from the Fermi level, and states are counted down to −12 eV, or −17 for In 5s, In 5p and C 2p. A shell may have gaps between its marks, so its centre is a mean and needn't be a level. Weight in a distant band can pull a mark far out, and the centre too.", "Densities of states are of both spins, and are converged to about 5%, except beside narrow peaks and in dips. Those at the Fermi level are averaged over about 0.1 eV, so beside a steep edge they take in its tail.", "The rest of the states lies in shells that aren't named, such as most elements' outer s, or in no orbital, as between the atoms. Most metals' empty p shells aren't projected on, so their neighbours' counts and shares take in part of that weight.", "These states are calculated without spin–orbit coupling, which would split In 5p.", "The remaining notes are on the crystal's structure and ground state.", "r²SCAN puts the magnetic metals Cr, Fe and Co too low in energy beside many of their compounds, so one that has been made can seem unstable, most of all where that element is among its competing phases.", "r²SCAN can give a metal moments that are too large, or that the real one lacks, and can choose the wrong order."], "structure": {"cell": {"a": 3.825, "c": 3.849}, "sites": [["Co", "2e", 0, 0.5, 0.5], ["Ni", "1a", 0, 0, 0], ["In", "1c", 0.5, 0.5, 0], ["C", "1b", 0, 0, 0.5]], "relaxed_in": "r²SCAN", "starting_structure": "a calculated one from the Alexandria database"}, "values": {"filled_shells": {"Co 3d": {"electrons_per_atom": 7.8, "centre_eV": -2.24, "lower_mark_eV": -4.9, "upper_mark_eV": -0.7}, "Ni 3d": {"electrons_per_atom": 8.7, "centre_eV": -2.42, "lower_mark_eV": -4.7, "upper_mark_eV": -1.1}, "In 5s": {"electrons_per_atom": 1.2, "centre_eV": -7.17, "lower_mark_eV": -8.7, "upper_mark_eV": -4.1}, "In 5p": {"electrons_per_atom": 2.4, "centre_eV": -4.15, "lower_mark_eV": -8.4, "upper_mark_eV": -1.9}, "C 2p": {"electrons_per_atom": 3.5, "centre_eV": -5.64, "lower_mark_eV": -7.8, "upper_mark_eV": -2.5}}, "states_at_the_fermi_level_per_eV_per_atom": 0.55, "mean_states_per_eV_per_atom_in_ranges_from_the_fermi_level": {"−1.5 to 0 eV": 1.05, "−0.3 to 0 eV": 0.48, "0 to 0.3 eV": 0.56, "0 to 1.5 eV": 0.47}, "shares_at_the_fermi_level_percent": {"Co 3d": 73, "Ni 3d": 13, "In 5p": 6, "C 2p": 4, "In 5s": 1, "the rest": 3}, "states_at_the_fermi_level_per_eV_per_atom_of_its_element": {"Co 3d": 1.02, "Ni 3d": 0.36, "In 5s": 0.017, "In 5p": 0.15, "C 2p": 0.12}}, "ground_state": {"method": "r²SCAN", "program": "our DFT code", "energy_above_hull_meV_per_atom": 147, "magnetic_order": "antiferromagnetic"}, "notes_on_the_results": {"notes": ["Within 1.5 eV of the Fermi level the density of states, per eV and atom and averaged over about 0.1 eV, is highest (2.31) at −0.90 eV. It stays above half of that from −1.43 to −0.73 eV. Within 1.5 eV of the Fermi level it is lowest (0.22) at +1.20 eV."]}, "run_times": {"this_property": ["Our DFT code, r²SCAN single point with density of states (5 atoms, 9×9×9 k-mesh, 17×17×17 k-mesh for the density of states, spin-polarised): 34 s on 16 vCPUs (AMD EPYC)."]}}